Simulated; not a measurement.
{"formula": "Ca2Bi3", "space_group": "Immm", "property": "Bader charges", "method": {"name": "r²SCAN+rVV10, with Bader's analysis of the density", "program": "our DFT code", "known_error": "In our tests on over 100 crystals, our DFT code's and VASP's mean charges of an element differed by 0.01 e in the median, and by about 0.3 e at most, in perchlorates, where our DFT code's match a calculation with all the electrons."}, "notes": ["Sites are numbered by element in the order of the structure's list, and are given only where an element's atoms differ by 0.05 e or more.", "A Bader charge is not an oxidation state: in a salt it's usually smaller, and in an alloy it also counts how the atoms share the space.", "Our own script averages the atoms' charges, and gives any maximum of the density on a bond between two like atoms of a non-metal or metalloid to those atoms.", "Electrons between the atoms, as in an electride, count as an atom's unless the density has a maximum there.", "The values leave out spin–orbit coupling."], "values": {"mean_charges_e": {"Ca": 1.39, "Bi": -0.93}, "charges_of_unlike_sites_e": {"Bi1": -0.63, "Bi2": -1.07}, "mean_basin_volumes_Å3": {"Ca": 15.9, "Bi": 42.4}}, "structure": {"cell": {"a": 4.352, "b": 8.044, "c": 9.088}, "sites": [["Ca", "4i", 0, 0, 0.2745], ["Bi", "2b", 0, 0.5, 0.5], ["Bi", "4g", 0, 0.2997, 0]], "relaxed_in": "r²SCAN+rVV10", "starting_structure": "a calculated one from the Alexandria database"}, "ground_state": {"method": "r²SCAN+rVV10", "program": "our DFT code", "energy_above_hull_meV_per_atom": 25, "magnetic_order": "none"}, "notes_on_the_results": {"notes": ["The remaining notes are on the crystal's structure and ground state.", "Another structure of this formula, one built by analogy in space group Pnna, lies 18 meV per atom below the crystal."]}, "run_times": {"this_property": ["Our DFT code, r²SCAN+rVV10 single point with Bader charges (5 atoms, 540 k-points): 14 s on 4 vCPUs (AMD EPYC)."]}}